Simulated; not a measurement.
{"material": "amorphous Hf₄₇Ta₃₇W₁₆ oxide", "family": "optical oxide films and glasses", "design": {"base": "Hf", "second": "Ta", "second_percent": 37, "third": "W", "third_percent": 16, "fourth": null, "fourth_percent": 0}, "nominal_atomic_percent": {"Hf": 14.05, "O": 70.1, "Ta": 11.06, "W": 4.78}, "method": "One cell of this glass, which learned potentials quenched from the melt and DFT then relaxed. One cell's values scatter about the glass's. Springs kept the hot anions from pairing. So fast a quench leaves more disorder than a real glass has, and the composition may really crystallise or unmix. VASP then calculated the cells in r²SCAN+rVV10 at one k-point, without spin. A cell counts as relaxed if no force is over 0.15 eV/Å. A learned potential proposes how the ions follow a strain or a field, and directions in which it slides are pinned. That can leave one cell's modulus a fifth too high. The moduli are Voigt's averages, an upper bound. Neighbours are counted within 1.32 times the cation's usual distance to its three nearest anions, and their means are over the cations. The mean bond length averages each kind of bond's median. The formation energy is from the elements' crystals and molecules, whose runs had their own cutoff and k-meshes, with no correction. The electrons' responses are plain r²SCAN's. The spectrum is of independent electrons on a finer mesh, with the empty bands raised by HSE06's shift. Tauc's line is fitted where α is 30,000 to 200,000 per cm, and no gap is given where it ends well below the cells' lowest transitions. The index is at 633 nm, from ε∞ in a finite field, with that spectrum's dispersion.", "check_against_measurements": {"summary": "Against measurements on dense films and bulk glasses of oxides and oxynitrides, this method's mean error, and its root-mean-square error in a change, were: density 1% low and 5% (45 cases); Young's modulus 18% low and 21% (29 cases); index 1% high and 3% (34 cases); dielectric constant κ 3% low and 37% (76 cases); Tauc gap 13% low and 23% (31 cases, and 1 with no value). Over amorphous materials of all sorts, they were 1% high and 2% for 50 bond lengths, and 1% high and 13% for 53 coordination numbers. No formation energy or thermal conductivity was compared.", "properties": {"density": {"bar": "met", "least_change_taken_as_resolved": "12%"}, "Young's modulus": {"bar": "missed, with an error in a change of 21% (23% among films), against a bar of 11% and 64% for predicting no change", "least_change_taken_as_resolved": "26%"}, "refractive index": {"bar": "missed, with an error in a change of 4.1% among films, against a bar of 3.5% and 19% for predicting no change", "least_change_taken_as_resolved": "7%"}, "dielectric constant κ": {"bar": "missed, with an error in a change of 37% (45% among films), against a bar of 15% and 90% for predicting no change", "least_change_taken_as_resolved": "57%"}, "Tauc gap": {"bar": "missed, with an error in a change of 23%, against a bar of 9% and 39% for predicting no change", "least_change_taken_as_resolved": "26%"}, "mean bond length": {"bar": "missed, with an error in a change of 2.7% among films, against a bar of 2% and 22% for predicting no change", "least_change_taken_as_resolved": "4%"}, "mean coordination number": {"bar": "missed, with an error in a change of 13% (15% among films), against a bar of 10% and 69% for predicting no change", "least_change_taken_as_resolved": "17%"}}}, "atoms_in_the_cell": {"Hf": 14, "O": 70, "Ta": 12, "W": 4}, "density_g_per_cm3": 7.892, "youngs_modulus_gpa": 84.808, "mean_coordination": 5.867, "mean_bond_length_angstrom": 2.015, "formation_energy_ev_per_atom": -3.175, "static_dielectric_constant": 17.184, "refractive_index": 2.057, "tauc_gap_ev": 4.519, "bulk_modulus_gpa": 75.402, "shear_modulus_gpa": 32.307, "electronic_dielectric_constant": 4.069, "hse06_gap_between_levels_at_gamma_ev": 4.367, "failures": [], "structure_from_the_learned_potential": {"cubic_cell_side_angstrom": 11.166, "positions_angstrom": {"Hf": [[7.68, 0.127, 8.844], [3.661, 1.341, 8.357], [6.16, 6.598, 8.928], [3.63, 9.573, 9.843], [6.689, 8.909, 11.122], [9.146, 5.991, 10.16], [0.251, 10.701, 4.247], [8.302, 0.383, 1.6], [6.402, 9.016, 6.946], [2.281, 9.029, 7.002], [5.314, 0.795, 0.026], [3.641, 4.509, 9.306], [1.1, 4.855, 2.415], [3.193, 9.451, 2.135]], "O": [[3.436, 3.946, 0.143], [5.537, 2.872, 3.058], [10.424, 0.41, 2.548], [8.394, 2.34, 1.937], [10.619, 8.895, 3.573], [8.217, 4.27, 11.108], [4.37, 10.49, 3.328], [4.515, 5.755, 7.736], [1.568, 10.623, 2.446], [2.538, 8.751, 0.238], [3.427, 10.492, 7.863], [2.209, 8.39, 8.956], [7.453, 7.138, 10.403], [7.136, 9.307, 8.946], [1.121, 3.097, 1.118], [3.04, 3.951, 2.911], [0.952, 4.628, 7.071], [10.923, 6.972, 10.435], [5.35, 5.188, 10.127], [4.474, 8.306, 6.779], [2.361, 7.138, 6.05], [11.148, 6.764, 2.637], [6.252, 0.604, 1.903], [3.402, 0.567, 10.273], [8.53, 8.908, 6.232], [1.502, 9.305, 5.085], [0.992, 0.662, 5.723], [1.473, 5.682, 4.192], [1.317, 0.927, 8.351], [5.032, 8.144, 9.762], [5.042, 3.002, 8.744], [7.128, 11.007, 6.948], [5.898, 2.836, 0.261], [1.178, 0.579, 11.141], [2.532, 7.967, 3.147], [10.24, 4.476, 9.143], [7.492, 5.027, 3.001], [1.148, 3.126, 4.603], [7.22, 11.007, 10.965], [2.211, 5.845, 9.461], [9.471, 7.129, 8.372], [9.633, 0.179, 8.326], [10.353, 4.232, 2.53], [6.977, 7.049, 7.069], [1.82, 6.05, 0.954], [2.481, 2.792, 9.396], [11.051, 9.076, 0.92], [6.455, 9.379, 5.015], [3.072, 2.444, 6.693], [9.166, 6.269, 1.119], [7.547, 5.042, 8.825], [10.747, 7.276, 5.698], [3.739, 4.697, 5.37], [5.262, 5.493, 1.925], [3.58, 1.664, 4.255], [8.441, 9.025, 1.048], [0.447, 9.798, 7.41], [9.307, 5.108, 6.433], [5.507, 0.468, 9.136], [5.309, 6.769, 4.524], [6.658, 0.926, 4.71], [8.24, 10.484, 3.263], [9.76, 0.206, 0.147], [3.771, 1.7, 1.316], [10.429, 2.36, 7.08], [4.796, 9.985, 0.444], [9.792, 11.092, 5.457], [5.999, 7.987, 1.729], [7.696, 2.154, 9.205], [8.176, 7.465, 3.383]], "Ta": [[4.552, 3.797, 1.773], [5.284, 0.981, 3.505], [7.93, 10.595, 5.089], [6.718, 3.579, 9.79], [9.119, 7.138, 6.622], [6.397, 6.686, 2.988], [1.554, 7.125, 10.621], [4.103, 6.481, 6.023], [0.936, 7.471, 4.242], [2.334, 2.212, 0.101], [9.55, 7.893, 2.156], [8.671, 4.187, 1.836]], "W": [[2.817, 3.112, 5.018], [10.516, 4.115, 7.406], [0.013, 0.408, 7.319], [0.072, 10.836, 1.05]]}}, "structure_relaxed_by_dft": {"cubic_cell_side_angstrom": 11.115, "positions_angstrom": {"Hf": [[7.655, 0.11, 8.826], [3.584, 1.353, 8.295], [6.115, 6.579, 8.886], [3.627, 9.578, 9.794], [6.664, 8.868, 11.076], [9.089, 5.939, 10.099], [0.313, 10.662, 4.199], [8.299, 0.367, 1.589], [6.341, 9.019, 6.924], [2.266, 8.977, 6.982], [5.3, 0.813, 0.037], [3.584, 4.491, 9.252], [1.072, 4.778, 2.445], [3.262, 9.355, 2.142]], "O": [[3.4, 3.924, 0.134], [5.546, 2.891, 3.015], [10.402, 0.361, 2.487], [8.364, 2.317, 1.877], [10.605, 8.855, 3.54], [8.158, 4.246, 11.042], [4.343, 10.494, 3.334], [4.494, 5.716, 7.714], [1.594, 10.516, 2.41], [2.558, 8.726, 0.262], [3.409, 10.46, 7.803], [2.171, 8.41, 8.944], [7.4, 7.08, 10.39], [7.137, 9.235, 8.907], [1.072, 3.048, 1.141], [3.043, 3.961, 2.894], [0.966, 4.59, 6.968], [10.852, 6.881, 10.366], [5.308, 5.165, 10.082], [4.427, 8.284, 6.78], [2.347, 7.093, 6.032], [11.109, 6.683, 2.673], [6.252, 0.603, 1.901], [3.382, 0.612, 10.222], [8.478, 8.902, 6.213], [1.509, 9.256, 5.065], [1.046, 0.663, 5.681], [1.464, 5.589, 4.235], [1.325, 0.927, 8.288], [5.011, 8.129, 9.721], [4.987, 2.956, 8.724], [7.073, 10.994, 6.93], [5.858, 2.853, 0.278], [1.186, 0.524, 11.056], [2.574, 7.886, 3.176], [10.181, 4.426, 9.057], [7.443, 5.006, 3.036], [1.103, 3.038, 4.393], [7.196, 10.947, 10.924], [2.227, 5.882, 9.441], [9.374, 7.097, 8.332], [9.584, 0.197, 8.276], [10.269, 4.185, 2.59], [6.909, 7.028, 7.009], [1.787, 6.012, 0.978], [2.401, 2.806, 9.355], [11.056, 8.907, 0.872], [6.409, 9.379, 4.994], [2.968, 2.52, 6.68], [9.118, 6.204, 1.135], [7.492, 5.023, 8.753], [10.698, 7.263, 5.691], [3.739, 4.7, 5.327], [5.257, 5.524, 1.887], [3.626, 1.738, 4.301], [8.417, 8.97, 1.061], [0.416, 9.741, 7.36], [9.24, 5.091, 6.344], [5.451, 0.37, 9.119], [5.319, 6.773, 4.527], [6.686, 0.99, 4.699], [8.22, 10.447, 3.271], [9.732, 0.097, 0.108], [3.755, 1.699, 1.327], [10.356, 2.344, 6.968], [4.772, 9.961, 0.458], [9.799, 11.042, 5.445], [5.953, 8.022, 1.763], [7.626, 2.117, 9.191], [8.165, 7.442, 3.4]], "Ta": [[4.55, 3.822, 1.742], [5.295, 1.017, 3.501], [7.916, 10.577, 5.093], [6.67, 3.578, 9.746], [9.037, 7.109, 6.575], [6.387, 6.689, 2.993], [1.524, 7.126, 10.623], [4.104, 6.454, 6.004], [0.96, 7.405, 4.257], [2.31, 2.201, 0.109], [9.551, 7.843, 2.155], [8.613, 4.181, 1.845]], "W": [[2.74, 3.152, 4.979], [10.46, 4.097, 7.311], [0.006, 0.4, 7.25], [0.105, 10.698, 1.006]]}}, "run_times": ["melt and quench on the learned potential PET-MAD-S 1.6 (with VASP's single points, to correct its pressure), 6 runs (97 to 104 atoms): 8,355 to 15,419 s each on 4 vCPUs (AMD EPYC).", "r²SCAN+rVV10 relaxation in VASP, 6 runs (97 to 104 atoms): 431 to 1,634 s each on 16 vCPUs (AMD EPYC, Intel Xeon).", "r²SCAN response to a field in VASP, 4 runs (97 to 104 atoms): 2,169 to 3,752 s each on 16 vCPUs (AMD EPYC, Intel Xeon).", "r²SCAN response to a field in VASP (again, by damped steps, as the Born charges had missed their sum rule) (97 atoms): 3,104 s on 16 vCPUs (AMD EPYC).", "r²SCAN+rVV10 force constants in VASP, 4 runs (97 to 104 atoms): 596 to 820 s each on 16 vCPUs (AMD EPYC, Intel Xeon).", "r²SCAN+rVV10 elastic constants in VASP, 5 runs (97 to 104 atoms): 1,424 to 1,932 s each on 16 vCPUs (AMD EPYC, Intel Xeon).", "HSE06 levels in VASP, 4 runs (97 to 104 atoms): 266 to 383 s each on 16 vCPUs (AMD EPYC, Intel Xeon).", "r²SCAN optical spectrum in VASP, 4 runs (97 to 104 atoms): 764 to 1,155 s each on 16 vCPUs (AMD EPYC, Intel Xeon).", "r²SCAN+rVV10 elastic constants in VASP, with no result: 976 s on 16 vCPUs (Intel Xeon)."]}